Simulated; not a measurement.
{"formula": "Cu3Ag", "space_group": "P-1", "property": "relaxed structure and formation energy", "method": {"name": "r²SCAN", "program": "dft", "known_error": "On alloys and other crystals with few anions or none in our tests, it missed measured formation enthalpies by 0.05 eV per atom and volumes by 1.5% on average. Its competing phases and elements may have used any of our builds. Put on one zero, their energies agreed within 0.13 meV per atom in nine of ten, but about one magnetic run in fifty ended in another state."}, "notes": ["A learned potential took the relaxation's first steps, and DFT finished it. No distortion of lower symmetry was looked for, except any that an order of spins or orbitals brings, so the crystal may be unstable against one.", "The hull is built from a list of measured and predicted phases of these elements, in the same method. Most of those were relaxed by a learned potential and then loosely by DFT, which in a few left the potential's cell as it was.", "In our tests the cohesive energies of 22 transition metals missed by 0.4 eV per atom on average, and a compound carries its elements' errors in proportion.", "The states at the Fermi level are averaged over about 0.1 eV.", "A label such as Cu1 counts that element's sites, in the structure's order.", "The formation energy is relative to fcc Cu and fcc Ag."], "structure": {"cell": {"a": 4.556, "b": 4.567, "c": 5.275, "alpha": 90.26, "beta": 106.59, "gamma": 99.51}, "sites": [["Cu", "2i", 0.237, 0.1209, 0.439], ["Cu", "2i", 0.2442, 0.1153, 0.9332], ["Cu", "2i", 0.249, 0.6402, 0.6851], ["Ag", "2i", 0.2635, 0.6241, 0.1945]], "relaxed_in": "r²SCAN", "before_relaxation": {"source": "a calculated one from the Open Quantum Materials Database", "space_group": "P-1", "cell": {"a": 4.596, "b": 4.607, "c": 5.341, "alpha": 90.34, "beta": 106.55, "gamma": 99.38}, "sites": [["Cu", "2i", 0.2377, 0.1216, 0.4394], ["Cu", "2i", 0.2463, 0.116, 0.9327], ["Cu", "2i", 0.2492, 0.6367, 0.6853], ["Ag", "2i", 0.261, 0.6264, 0.1945]]}}, "values": {"formation_energy_eV_per_atom": 0.097, "energy_above_hull_meV_per_atom": 97, "cohesive_energy_eV_per_atom": 3.54, "band_gap_eV": 0.0, "states_at_fermi_level_per_eV_per_atom": 0.27, "unenhanced_sommerfeld_coefficient_mJ_per_K2_per_mol_of_atoms": 0.64, "density_g_per_cm3": 9.57, "volume_Å3_per_atom": 12.95, "magnetic_order": "none", "dimensions_of_bonding": 3, "is_polar": false, "nearest_neighbours_Å": {"Cu–Cu": 2.51, "Cu–Ag": 2.61}, "neighbours": {"Cu1": "9 Cu at 2.51 to 2.72 Å and 3 Ag (1 at 2.62 and 2 at 2.64 Å) [cuboctahedron]", "Cu2": "8 Cu at 2.54 to 2.74 Å and 4 Ag at 2.62 to 2.69 Å [cuboctahedron]", "Cu3": "8 Cu at 2.54 to 2.74 Å and 4 Ag at 2.61 to 2.69 Å [cuboctahedron]", "Ag": "11 Cu at 2.61 to 2.69 Å and 1 Ag at 2.74 Å [cuboctahedron]"}, "lowest_mixture_of_other_formulas": [{"formula": "Cu", "share_of_atoms": 0.75}, {"formula": "Ag", "share_of_atoms": 0.25}], "energy_above_that_mixture_meV_per_atom": 97}, "notes_on_the_results": {"notes": ["Another structure of this formula, one from OQMD in space group P4/nmm, lies 40 meV per atom below the crystal. That structure has a formation energy of 0.058 eV per atom and 12.9 Å³ per atom, and is listed with 8 atoms in its primitive cell. On its own mesh of k-points, that structure's gap is zero in r²SCAN.", "No lower state came from starting with parallel spins."]}, "run_times": {"relaxation_and_ground_state": ["The learned potential PET-MAD, first guess at the structure, which DFT may not use (8 atoms): 12 s on 4 vCPUs (Intel Xeon).", "r²SCAN single point, 2 runs (8 atoms): 21 s (100 k-points, spin-polarised) and 28 s (320 k-points, light settings) on 4 vCPUs (Intel Xeon).", "r²SCAN single point, 3 runs (8 atoms): from 14 s (320 k-points, spin-polarised, light settings) to 26 s (924 k-points) on 16 vCPUs (Intel Xeon), summing to 57 s.", "r²SCAN relaxation, 2 runs (8 atoms): 19 s (384 k-points, 6 steps) and 45 s (924 k-points, 5 steps) on 16 vCPUs (Intel Xeon).", "r²SCAN single point with band energies, 2 runs (8 atoms, 480 k-points, bands at 587 k-points): 28 to 30 s each on 16 vCPUs (Intel Xeon).", "Together these used 52 vCPU-minutes."]}}